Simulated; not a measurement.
{"formula": "Ag2GaBS4", "space_group": "I-4", "property": "point defect", "of": {"defect": "interstitial H"}, "method": {"name": "HSE06 supercell at one k-point, with the atoms held where r²SCAN left them after a search in PBEsol, and corrected for its size", "program": "VASP 6.6.1, with our DFT code for the band gap and the permittivities, and pydefect 0.10.1 for the correction", "known_error": "Hydrogen's levels were 0.09 eV from measured ones on average in eight semiconductors."}, "notes": ["Charges from +1 to −1 were calculated, in a supercell of 48 atoms whose images lie 10.1 Å apart. There, at one mean-value k-point, away from Γ, VASP relaxed eleven defect structures with PBEsol, and then, with r²SCAN, the best at each charge that the defect held. A relaxation stops, often at its first step in the second functional, once it is predicted to gain under 4 meV more in the first or 8 meV in the second, and that gain is counted. One that runs out of steps may have up to 50 meV left. The size correction (after Kumagai and Oba) uses a static permittivity of 9.0 to 9.5 by axis.", "Only its likeliest places were calculated, so a lower one may have been missed. Only the nearest neighbours are listed, so longer bonds may be left out.", "The remaining notes are on the crystal's structure and ground state.", "r²SCAN puts Cu's and Ag's filled d levels too high, so such a compound's gap is typically 0.6 to 1.1 eV too narrow, and can close."], "caution": "Some of these results are doubtful; see the notes after them.", "values": {"host_band_gap_eV": 2.82, "stable_charges": [1, -1], "transition_levels": [{"charges": "+1/-1", "above_valence_band_eV": 1.44, "below_conduction_band_eV": 1.38}]}, "structure": {"cell": {"a": 5.611, "c": 9.543}, "sites": [["Ag", "2a", 0, 0, 0], ["Ag", "2c", 0, 0.5, 0.25], ["Ga", "2b", 0, 0, 0.5], ["B", "2d", 0, 0.5, 0.75], ["S", "8g", 0.1853, 0.2802, 0.637]], "relaxed_in": "r²SCAN", "starting_structure": "a calculated one from the Alexandria database"}, "ground_state": {"method": "r²SCAN", "program": "our DFT code", "energy_above_hull_meV_per_atom": 20, "magnetic_order": "none"}, "notes_on_the_results": {"notes": ["VASP then ran HSE06 on four of the defect's structures and on the perfect cell, with the atoms held. Those are the states that were stable in r²SCAN or might become so, and the hybrid hasn't tested any other charge. The valence-band top is the perfect cell's highest level, moved by r²SCAN's step from its k-point to the true top, and the gap of 2.8 eV is HSE06's by our DFT code.", "As the Fermi level rises through the gap, the defect's charge goes from +1 to −1. (+1/−1) lies 1.44 eV above the valence-band top and 1.38 eV below the conduction-band bottom. It takes more than one electron at once (negative U), and there the charge 0 lies 0.88 eV higher.", "Counting from the valence-band top, the study from r²SCAN's energies, in the same gap, has (+1/−1) at 1.37 eV.", "At a charge of +1, it has 1 S at 1.37 Å. At a charge of −1, it has 1 B at 1.19 Å, and one B atom has moved 1.2 Å towards it.", "HSE06 often makes so wide a gap too narrow, by a few tenths of an eV or, in the widest, by over 2 eV, so levels may lie further from one edge or both than is given, and one just inside the true gap may be missed."]}, "run_times": {"this_property": ["Our DFT code, r²SCAN single point (8 atoms, 4×4×4 k-mesh): 8 s on 4 vCPUs (AMD EPYC).", "Our DFT code, HSE06 single point with band energies (8 atoms, 4×4×4 k-mesh, bands at 1 k-point): 25 s on 16 vCPUs (AMD EPYC).", "Our DFT code, r²SCAN single point with band energies (8 atoms, 5×5×5 k-mesh, bands at 4 k-points): 7 s on 4 vCPUs (AMD EPYC).", "Our DFT code, r²SCAN DFPT Γ-point phonons, permittivity and Born charges with their ground state (8 atoms, 5×5×5 k-mesh, further k-points of its own for the field's response): 21 s on 16 vCPUs (AMD EPYC).", "pydefect, finite-size charge corrections, 20 runs: 2 to 3 s each on 4 vCPUs, summing to 43 s.", "Its runs, timed or not, include those on the perfect crystal, and the semilocal search for the defect's structures."]}}